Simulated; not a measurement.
{"formula": "Rb3Mn2GeCl9", "space_group": "P-3m1", "property": "relaxed structure and formation energy", "method": {"name": "r²SCAN+U+rVV10 (U = 1.7 eV on Mn)", "program": "dft", "known_error": "On oxides and halides with a U in our tests, it missed measured formation enthalpies by 0.03 eV per atom and volumes by 2% on average. Its competing phases and elements may have used any of our builds. Put on one zero, their energies agreed within 0.13 meV per atom in nine of ten, but about one magnetic run in fifty ended in another state."}, "notes": ["A learned potential took the relaxation's first steps, and DFT finished it. No distortion of lower symmetry was looked for, except any that an order of spins or orbitals brings, so the crystal may be unstable against one.", "The hull is built from a list of measured and predicted phases of these elements, in the same method. Most of those were relaxed by a learned potential and then loosely by DFT, which in a few left the potential's cell as it was.", "The energies of the metals with a U, and of O₂, F₂ and Cl₂, each have a shift that is fitted to measured formation enthalpies.", "A label such as Rb1 counts that element's sites, in the structure's order.", "The formation energy is relative to bcc Rb, Mn's fitted energy, diamond Ge and Cl₂'s fitted energy.", "Our list of phases has no other structure of this formula, so none was compared.", "In our tests on five chlorides and bromides, the gap in r²SCAN with a U was up to 1.5 eV too narrow.", "r²SCAN+U+rVV10 can choose the wrong magnetic order, or give one to a crystal that really has none."], "values": {"formation_energy_eV_per_atom": -1.766, "energy_above_hull_meV_per_atom": 22, "band_gap_eV": 3.19, "gap_is_direct": false, "least_direct_gap_eV": 3.46, "density_g_per_cm3": 3.18, "volume_Å3_per_atom": 26.38, "magnetic_order": "antiferromagnetic", "kind_of_order_is_decided_in_this_method": true, "net_moment_μB_per_formula_unit": 0.0, "dimensions_of_bonding": 3, "is_polar": false, "nearest_neighbours_Å": {"Mn–Cl": 2.51, "Ge–Cl": 2.61, "Rb–Cl": 3.59}, "neighbours": {"Rb1": "12 Cl (6 at 3.59 and 6 at 3.60 Å) [RbCl₁₂ cuboctahedron]", "Rb2": "12 Cl (9 at 3.60 and 3 at 3.61 Å) [RbCl₁₂ cuboctahedron]", "Mn": "6 Cl (3 at 2.51 and 3 at 2.52 Å) [MnCl₆ octahedron]", "Ge": "6 Cl at 2.61 Å [GeCl₆ octahedron]", "Cl1": "2 Mn at 2.52 Å (180° apart) and 4 Rb at 3.60 Å", "Cl2": "1 Mn at 2.51 Å, 1 Ge at 2.61 Å (Mn–Cl–Ge 180°) and 4 Rb (1 at 3.59, 2 at 3.60 and 1 at 3.61 Å)"}, "lowest_mixture_of_other_formulas": [{"formula": "RbMnCl3", "space_group": "P6_3/mmc", "share_of_atoms": 0.667, "formation_energy_eV_per_atom": -1.933, "structure_is_from": "the Materials Project"}, {"formula": "RbGeCl3", "space_group": "P2_1/m", "share_of_atoms": 0.333, "formation_energy_eV_per_atom": -1.498, "structure_is_from": "the Materials Project"}], "energy_above_that_mixture_meV_per_atom": 22}, "structure": {"cell": {"a": 7.197, "c": 8.822}, "sites": [["Rb", "1a", 0, 0, 0], ["Rb", "2d", "1/3", "2/3", 0.3335], ["Mn", "2d", "1/3", "2/3", 0.8384], ["Ge", "1b", 0, 0, 0.5], ["Cl", "3e", 0.5, 0, 0], ["Cl", "6i", 0.1702, 0.8298, 0.6719]], "relaxed_in": "r²SCAN+U+rVV10 (U = 1.7 eV on Mn)", "before_relaxation": {"source": "a calculated one from the Alexandria database", "space_group": "P-3m1", "cell": {"a": 7.292, "c": 8.938}, "sites": [["Rb", "1a", 0, 0, 0], ["Rb", "2d", "1/3", "2/3", 0.3321], ["Mn", "2d", "1/3", "2/3", 0.8384], ["Ge", "1b", 0, 0, 0.5], ["Cl", "3e", 0.5, 0, 0], ["Cl", "6i", 0.1712, 0.8288, 0.6733]]}}, "notes_on_the_results": {"notes": ["Through its 6 Cl, Mn shares corners with 3 Mn (Mn–Cl–Mn 180°) and 3 Ge. Through its 6 Cl, Ge shares corners with 6 Mn. That count leaves out Rb.", "Occupations of the d shells' natural orbitals, out of 1 for each spin, with U = 1.7 eV on Mn: Mn, majority 1.00 × 3, 0.99 × 2 and minority 0.10 × 2, 0.03 × 3.", "The band gap is indirect, from K to A. The least direct gap lies at H."]}, "run_times": {"relaxation_and_ground_state": ["The learned potential PET-OMat, first guess at the structure, which DFT may not use (15 atoms): 7 s on 4 vCPUs (AMD EPYC).", "r²SCAN+U+rVV10 single point, 4 runs (15 atoms, spin-polarised): from 18 s (36 k-points) to 34 s (36 k-points, light settings) on 4 vCPUs (Intel Xeon), summing to 1.8 min.", "r²SCAN+U+rVV10 single point, 8 runs (spin-polarised): from 10 s (30 atoms, 18 k-points, light settings) to 30 s (15 atoms, 135 k-points) on 16 vCPUs, summing to 2.3 min.", "r²SCAN+U+rVV10 relaxation (15 atoms, 36 k-points, spin-polarised, 4 steps): 9 s on 16 vCPUs (Intel Xeon).", "r²SCAN+U+rVV10 single point with band energies, 2 runs (15 atoms, 135 k-points, spin-polarised): 25 s (bands at 26 k-points) and 29 s (bands at 9 k-points) on 16 vCPUs (Intel Xeon).", "Together these used 61 vCPU-minutes."]}}